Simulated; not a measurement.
{"formula": "NaPO3", "space_group": "P-1", "property": "refractive index and optical absorption", "method": {"name": "r²SCAN by independent particles, moved to HSE06's gap, without excitons, local fields, phonons or spin–orbit coupling", "program": "dft", "known_error": "In our tests on 54 crystals with direct gaps over 1.2 eV, it missed the refractive index measured below the gap by 3% on average, while Abbe numbers were about a quarter too high, and absorption near the edge was often only half the measured."}, "notes": ["The onsets share the error of HSE06's gap. In our tests on 19 crystals other than halides to which it gave over 6 eV, HSE06 missed the measured gap, mostly an edge of absorption, by 0.65 eV on average, and was usually too narrow.", "The remaining notes are on the crystal's structure and ground state.", "The gap in r²SCAN is typically 20 to 30% too narrow, by our tests."], "values": {"refractive_index_at_long_wavelengths": 1.53, "electronic_permittivity": 2.33, "refractive_index_at_589_nm": 1.54, "refractive_index_at_589_nm_by_polarisation": {"along a": 1.52, "at 36° from b": 1.53, "at 41° from c": 1.55}, "birefringence_at_long_wavelengths": 0.034, "birefringence_at_589_nm": 0.035, "abbe_number": 83, "onset_of_direct_absorption_at_1_per_μm_eV": 7.96, "onset_above_band_gap_eV": 0.76, "onset_of_direct_absorption_at_10_per_μm_eV": 9.03, "direct_absorption_at_589_nm_per_μm": 0, "efficiency_of_an_ideal_solar_cell_0.5_μm_thick_by_direct_absorption_percent": 0.0}, "measured": ["Measured on NaPO3 (amorphous): refractive index 1.482 (at 589 nm, Graham's salt glass).", "Measured on NaPO3 (amorphous): refractive index 1.482 (at 589 nm).", "Measured on NaPO3 (amorphous): refractive index 1.48 (at 546.1 nm).", "Measured on NaPO3 (phase not stated): refractive index 1.51 (at 589 nm, insoluble form, single index listed)."], "structure": {"cell": {"a": 7.017, "b": 7.066, "c": 7.832, "alpha": 93.61, "beta": 103.12, "gamma": 90.01}, "sites": [["Na", "2i", 0.0551, 0.2516, 0.2799], ["Na", "2i", 0.256, 0.4769, 0.0148], ["Na", "2i", 0.4215, 0.7434, 0.7017], ["P", "2i", 0.0405, 0.7369, 0.3187], ["P", "2i", 0.2806, 0.9461, 0.1162], ["P", "2i", 0.3792, 0.2644, 0.6784], ["O", "2i", 0.0431, 0.5623, 0.2016], ["O", "2i", 0.1271, 0.7334, 0.5099], ["O", "2i", 0.132, 0.9133, 0.2424], ["O", "2i", 0.1772, 0.1839, 0.7105], ["O", "2i", 0.2424, 0.8062, 0.962], ["O", "2i", 0.2755, 0.1541, 0.0956], ["O", "2i", 0.3658, 0.2694, 0.4873], ["O", "2i", 0.4415, 0.4381, 0.7968], ["O", "2i", 0.4893, 0.9124, 0.247]], "relaxed_in": "r²SCAN", "starting_structure": "a calculated one from the Materials Project"}, "ground_state": {"method": "r²SCAN", "program": "dft", "energy_above_hull_meV_per_atom": 0, "magnetic_order": "none"}, "notes_on_the_results": {"notes": ["Every transition is moved up by 1.18 eV, which makes the least direct gap 7.33 eV, as in HSE06. The band gap in HSE06 is 7.20 eV, and without phonons nothing is absorbed between the two.", "The transition across r²SCAN's least direct gap, at Γ, is weak: its Kane energy 2|p|²/m is 0.19 eV, as a mean over polarisations. That is summed over the 2 transitions within about 0.03 eV of the lowest. The first transition at that point whose mean Kane energy is 1 eV or more lies 0.82 eV higher.", "Direct absorption that is under 1 per μm, but can still matter in a thick piece, begins at the least direct gap of 7.33 eV.", "Some polarisation reaches 1 per μm at 7.63 eV, and at 8.41 eV all of them do, a spread of 0.77 eV. The first polarisation lies at 42° from b and the last at 31° from c, 80° apart.", "Up to 14 eV, the mean ε₂, smoothed, has a peak of 3.4 at 11.3 eV."]}, "run_times": {"this_property": ["HSE06 single point with band energies (30 atoms, 18 k-points, bands at 6 k-points): 32 s on 16 vCPUs (AMD EPYC).", "r²SCAN single point with independent-particle optics, 2 runs (30 atoms, 48 k-points): 19 s (1 k-point for the optics, 59 empty bands) and 4.5 min (90 empty bands) on 16 vCPUs (AMD EPYC).", "Together these used 86 vCPU-minutes."]}}